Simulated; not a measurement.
{"formula": "BaLaIrO6", "space_group": "P312", "property": "plasma frequency and Fermi velocity", "method": {"name": "r²SCAN", "program": "The DFT code and BoltzTraP2 26.3.1", "known_error": "In our tests on 28 metals, its plasma frequencies missed the measured ones by 13% in the median and were mostly too high, most of all in the magnets Fe and FeSn, at 1.7 and 2.6 times the measured."}, "notes": ["BoltzTraP2 interpolated the bands from 1116 irreducible k-points. The sums over the Fermi surface are at 300 K, without spin–orbit coupling. The plasma frequency is Drude's, unscreened. All electrons are taken to have one mean free path λ, which isn't calculated. Correlations that make electrons heavier are left out.", "These are the figures of the magnetic order that is given, and can change much with that order.", "The remaining notes are on the crystal's structure and ground state.", "Without a U, r²SCAN can turn an insulating oxide or halide with moments into a metal.", "The magnetic orders were compared without spin–orbit coupling, which is strong on Ir, and can change which is lowest.", "r²SCAN can give a metal moments that are too large, or that the real one lacks, and can choose the wrong order."], "caution": "The crystal's structure or ground state is in some doubt; see the notes after the results.", "structure": {"cell": {"a": 5.789, "c": 5.401}, "sites": [["Ba", "1a", 0, 0, 0], ["La", "1d", "1/3", "2/3", 0.5], ["Ir", "1f", "2/3", "1/3", 0.5], ["O", "6l", 0.3999, 0.06, 0.7007]], "relaxed_in": "r²SCAN", "starting_structure": "a calculated one from the Alexandria database"}, "values": {"plasma_frequency_eV": 0.89, "rms_fermi_velocity_1e5_m_per_s": 0.99, "resistivity_times_mean_free_path_1e-16_ohm_m2": 65.2, "lowest_plasma_frequency_eV": 0.69, "highest_plasma_frequency_eV": 1.21, "resistivity_times_mean_free_path_along_best_axis_1e-16_ohm_m2": 36.0, "resistivity_times_mean_free_path_along_worst_axis_1e-16_ohm_m2": 110, "spin_polarisation_of_current_percent": 100}, "ground_state": {"method": "r²SCAN", "program": "dft", "energy_above_hull_meV_per_atom": 157, "magnetic_order": "ferromagnetic"}, "notes_on_the_results": {"notes": ["The plasma frequency is 0.69 eV in the ab plane and 1.21 along c, with a root mean square of 0.89.", "The resistivity times λ is 110 × 10⁻¹⁶ Ω m² in the ab plane and 36.0 along c, with a harmonic mean of 65.2.", "The mean plasma frequency is 0.89 eV for the majority spin and 0.00 eV for the minority spin, which add in squares. In these sums the two spins have 0.54 and 0.00 states per eV and atom. With one relaxation time, the current's spin polarisation is 100%, in favour of the majority spin.", "The remaining notes are on the crystal's structure and ground state.", "The Ir ions lie on a symmetry axis and, by a rough count from the net moment, may have their d level partly filled. Uniform strains that split it led to no clearly lower state, but no run started from a Jahn–Teller distortion that alternates from ion to ion. So r²SCAN could have missed a gap that needs such a distortion, or an order of the orbitals or charges."]}, "run_times": {"this_property": ["r²SCAN single point with band energies, 7 runs (9 atoms, 768 k-points, spin-polarised): from 20 s (bands at 70 k-points) to 54 s (bands at 1,116 k-points) on 16 vCPUs (AMD EPYC), summing to 4.4 min.", "BoltzTraP2, band interpolation and Boltzmann transport, 4 runs (9 atoms, 4 bands): from 2 s (70 irreducible k-points) to 9 s (1,116 irreducible k-points) on 4 vCPUs (Intel Xeon), summing to 17 s.", "Together these used 72 vCPU-minutes."]}}